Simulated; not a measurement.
{"formula": "Cs3Ca4F12", "space_group": "Im-3m", "property": "Bader charges", "method": {"name": "r²SCAN, with Bader's analysis of the density", "program": "our DFT code", "known_error": "In our tests on over 100 crystals, our DFT code's and VASP's mean charges of an element differed by 0.01 e in the median, and by about 0.3 e at most, in perchlorates, where our DFT code's match a calculation with all the electrons."}, "notes": ["A Bader charge is not an oxidation state: in a salt it's usually smaller, and in an alloy it also counts how the atoms share the space.", "Our own script averages the atoms' charges, and gives any maximum of the density on a bond between two like atoms of a non-metal or metalloid to those atoms.", "Electrons between the atoms, as in an electride, count as an atom's unless the density has a maximum there.", "The remaining notes are on the crystal's structure and ground state.", "r²SCAN can give a metal moments that are too large, or that the real one lacks, and can choose the wrong order."], "caution": "The crystal's structure or ground state is in some doubt; see the notes after the results.", "structure": {"cell": {"a": 9.037}, "sites": [["Cs", "6b", 0, 0.5, 0.5], ["Ca", "8c", 0.25, 0.25, 0.25], ["F", "24h", 0, 0.258, 0.258]], "relaxed_in": "r²SCAN", "starting_structure": "a calculated one from the Alexandria database"}, "values": {"mean_charges_e": {"Cs": 0.91, "Ca": 1.68, "F": -0.79}, "mean_basin_volumes_Å3": {"Cs": 32.2, "Ca": 11.7, "F": 16.9}}, "ground_state": {"method": "r²SCAN", "program": "our DFT code", "energy_above_hull_meV_per_atom": 80, "magnetic_order": "ferromagnetic", "kind_of_order_is_decided_in_this_method": false}, "notes_on_the_results": {"notes": ["The basins leave out 6% of the cell, where the density is under 0.001 electrons per bohr³.", "The remaining notes are on the crystal's structure and ground state.", "The magnetic order is undecided, since a rougher run with opposed spins, which are slight within the atomic spheres, ended near or below parallel spins and wasn't followed up.", "The crystal's carriers and moments are those of holes in its anions' p bands. A functional without exact exchange spreads such holes too far, and so can a hybrid on the same symmetric structure. A real crystal would probably trap them, on single anions or in bonds between two, and not be a magnetic metal."]}, "run_times": {"this_property": ["Our DFT code, r²SCAN single point with Bader charges (19 atoms, 7×7×7 k-mesh, spin-polarised): 33 s on 16 vCPUs (Intel Xeon)."]}}